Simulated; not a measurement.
{"subject": "Diffusion of Sn along the Σ7 (321)[-111] symmetric tilt boundary of Mo (bcc)", "series": ["Solutes and the host's own atoms diffusing along the Σ7 (321)[-111] symmetric tilt boundary of Mo (bcc), in which the moving element changes", "Diffusion of Sn along grain boundaries of Mo (bcc), in which the boundary changes", "Diffusion of Sn along the Σ7 (321)[-111] symmetric tilt boundary of metals, in which the host changes"], "method": "Plane-wave PAW r²SCAN in our DFT code, at a cutoff of 450 eV, with no spin–orbit coupling, zero-point energy, tunnelling or entropy. The periodic cell has 150 sites and one defect, 9.3 Å from its images. Its size is fixed, as are the atoms at its second boundary, 12.9 Å away. The perfect crystal's cell has 128 sites, and meshes that are about as dense. A learned potential proposed the defect's forms and the hops between them, some of several atoms at once, within about 4.5 Å of the boundary. An optimiser of ours then relaxed on r²SCAN's forces the forms that might be lowest, and the forms and saddles of the lowest routes, aiming at 0.03 eV/Å, on 4 k-points and with a Gaussian smearing of 0.25 eV. Those runs had no spin. It passed by those of the host's hops that the potential, corrected by the case's DFT results, put about 0.3 eV or more under their route's top. For some lesser hop it found only a path that stays under the route's top, and no saddle. Hops in which atoms pass from site to site in a ring round the cell were left out. Each relaxed hop was traced from end to end, in steps that move no atom by more than about 1 Å, so a short one may have no points but its ends and its top. No frequencies were calculated. Each energy is a single point on 26 k-points, with a search for lower electronic states, extrapolated from a smearing of 0.15 eV. There the program solves a few k-points and interpolates to the rest, and the search's trials take a coarser mesh. The other methods are such single points on r²SCAN's deciding structures, on 26 k-points, scaled to their own volume of Mo: PBEsol (300 eV, lengths × 0.9932) and RPBE (300 eV, lengths × 1.008). Lengths, charges and moments are r²SCAN's. A route is a chain of hops that carries Sn on without end, at least partly along the named direction, and its migration barrier is its highest point over that defect's lowest form. A guest and its vacancy or extra atom travel together, within about half the cell's width, so routes on which they part are left out. Each activation energy counts from the lowest state in its own cell, so where the boundary binds the mover it can have a higher one than the crystal and still carry more. An activation energy adds the cost of forming that defect from the lowest state of Sn in the same cell, with the host's atoms taken from or given to the perfect crystal.", "known_errors": "In random cases without a gap, a second search, twice as hard and on another potential, changed the easiest direction's value by 0.03 eV on average (2% of the mean value), and by over 0.1 eV in 4 of 32, and the other direction's by 0.02 eV on average (1% of the mean value), and by over 0.1 eV in 3 of 32. In tests, mostly of metals' grain boundaries, a new search in a cell of about twice the area changed the easiest direction's value by 0.15 eV on average (8% of the mean value), and by over 0.1 eV in 7 of 12, and the other direction's by 0.13 eV on average (6% of the mean value), and by over 0.1 eV in 3 of 11. One ordered boundary or interface at 0 K isn't a real one, which is more disordered and has many routes.", "lab_check": "This sort missed its lab check, of activation energies in metals. Differences between guests in one metal were off by 0.41 eV, or 148% of their measured size. Differences between metals' self-diffusion were off by 0.50 eV, or 54% of their measured size. Most guests' measurements are of the triple product, which includes segregation, and were compared with the route's top over the guest in the perfect crystal. The median of three of our higher-energy boundaries stood for a polycrystal. Each was taken in its easiest direction, though a real polycrystal needs the harder ones too.", "clean_boundary": {"method": "r²SCAN", "crystal": "bcc", "sigma": 7, "disorientation_deg": 38.21, "energy_J_m2": 1.988, "excess_volume_A": 0.24, "work_of_separation_J_m2": 4.53, "roomiest_hole_radius_A": 2.08, "roomiest_hole_radius_in_the_bulk_A": 1.76, "repeat_in_coincidence_cells": 1, "found_by": "A search of 2,444 trials on interatomic potentials, ranked by the learned PET-MAD, varied the grains' slide, the boundary's number of atoms and its repeat, at the crystal's composition. r²SCAN relaxed the lowest candidates, and this is the lowest of those that ended soundly, or the simplest that ties with it."}, "doubts": ["Some of these results are doubtful; see the notes after them."], "in_the_perfect_crystal": [{"defect": "Sn on a site", "searched": {"PET-MAD": {"starts": 5, "forms": 1}, "r²SCAN": {"forms": 1}}, "forms": [{"form": "A", "Sn": {"neighbours_A": {"Mo": [2.8, 2.8, 2.8, 2.8, 2.8, 2.8, 2.8, 2.8, 3.14, 3.14, 3.14, 3.14, 3.14, 3.14]}, "next_atom_beyond_those_A": 4.47, "Voronoi_volume_A3": 16.5, "from_the_nearest_Mo_site_A": 0.0, "Bader_charge_e": -0.22}, "over_the_lowest_form_eV": {"r²SCAN": 0.0}}], "lowest_form_over_the_lowest_state_of_Sn_here_eV": {"r²SCAN": 0.0, "PBEsol": 0.0, "RPBE": 0.0}}, {"defect": "Sn in place of Mo, with one Mo vacancy", "searched": {"PET-MAD": {"starts": 25, "forms": 6, "paths": 15}, "r²SCAN": {"forms": 2, "paths": 2}}, "forms": [{"form": "A", "Sn": {"neighbours_A": {"Mo": [2.75, 2.75, 2.75, 2.87, 2.87, 2.87, 3.0, 3.0, 3.0, 3.01, 3.29, 3.29, 3.3]}, "next_atom_beyond_those_A": 4.22, "Voronoi_volume_A3": 18.6, "from_the_nearest_Mo_site_A": 0.28, "Bader_charge_e": -0.2}, "emptiest_Mo_site_before_it_was_emptied": {"neighbours_A": {"Mo": [2.73, 2.73, 2.73, 2.73, 2.73, 2.73, 2.73, 2.73, 3.15, 3.15, 3.15, 3.15, 3.15, 3.15]}, "next_atom_beyond_those_A": 4.46, "Voronoi_volume_A3": 15.6}, "nearest_atom_to_that_site_now_A": 2.45, "Sn_to_that_A": 2.45, "over_the_lowest_form_eV": {"r²SCAN": 0.0}}, {"form": "B", "Sn": {"neighbours_A": {"Mo": [2.8, 2.8, 2.8, 2.8, 2.8, 2.8, 2.81, 2.81, 3.12, 3.12, 3.12, 3.13, 3.15, 3.15]}, "next_atom_beyond_those_A": 4.45, "Voronoi_volume_A3": 16.5, "from_the_nearest_Mo_site_A": 0.02, "Bader_charge_e": -0.22}, "emptiest_Mo_site_before_it_was_emptied": {"neighbours_A": {"Mo": [2.73, 2.73, 2.73, 2.73, 2.73, 2.73, 2.73, 2.73, 3.15, 3.15, 3.15, 3.15, 3.15, 3.15]}, "next_atom_beyond_those_A": 4.46, "Voronoi_volume_A3": 15.6}, "nearest_atom_to_that_site_now_A": 2.68, "Sn_to_that_A": 4.43, "over_the_lowest_form_eV": {"r²SCAN": 0.63}}], "lowest_form_over_the_lowest_state_of_Sn_here_eV": {"r²SCAN": 2.4, "PBEsol": 2.34, "RPBE": 2.13}, "main_hops": [{"hop": 1, "between_forms": ["A", "A"], "atoms_that_move_A": [["Sn", 2.18]], "Sn_at_the_top": {"neighbours_A": {"Mo": [2.72, 2.72, 2.72, 2.72, 2.72, 2.72]}, "next_atom_beyond_those_A": 3.41, "Voronoi_volume_A3": 20.2, "Bader_charge_e": -0.08}, "top_over_its_two_ends_eV": {"r²SCAN": [0.61, 0.61]}, "top_over_the_lowest_form_eV": {"r²SCAN": 0.61}}, {"hop": 2, "between_forms": ["A", "B"], "atoms_that_move_A": [["Mo", 2.67]], "Mo_at_the_top": {"neighbours_A": {"Mo": [2.63, 2.67, 2.67, 2.7, 2.7, 2.78, 3.18, 3.18], "Sn": [3.08]}, "next_atom_beyond_those_A": 3.58, "Voronoi_volume_A3": 19.2, "Bader_charge_e": 0.11}, "top_over_its_two_ends_eV": {"r²SCAN": [1.75, 1.12]}, "top_over_the_lowest_form_eV": {"r²SCAN": 1.75}}], "lowest_route_in_any_direction": {"hops_in_a_repeat": 7, "repeat_A": 2.74, "highest_hop": 2, "migration_barrier_eV": {"r²SCAN": 1.75, "PBEsol": 1.65, "RPBE": 1.58}}}, {"defect": "Sn as an interstitial, or on a site beside an interstitial Mo atom", "not_calculated": "The learned potential put this defect's forms, and any routes that it found, over 1 eV above another's."}], "at_the_boundary": [{"defect": "Sn on a site", "searched": {"PET-MAD": {"starts": 26, "forms": 10}, "r²SCAN": {"forms": 1}}, "forms": [{"form": "A", "Sn": {"height_A": 0.7, "neighbours_A": {"Mo": [2.78, 2.81, 2.84, 2.89, 2.89, 3.07, 3.1, 3.13, 3.14, 3.22, 3.23, 3.48, 3.49]}, "next_atom_beyond_those_A": 3.52, "Voronoi_volume_A3": 19.4, "from_the_nearest_Mo_site_A": 0.26, "Bader_charge_e": -0.18}, "over_the_lowest_form_eV": {"r²SCAN": 0.0}}], "lowest_form_over_the_lowest_state_of_Sn_here_eV": {"r²SCAN": 0.0, "PBEsol": 0.0, "RPBE": 0.0}}, {"defect": "Sn in place of Mo, with one Mo vacancy", "searched": {"PET-MAD": {"starts": 292, "forms": 298, "paths": 805}, "r²SCAN": {"forms": 33, "paths": 19, "further_tops_looked_at": 8}}, "forms": [{"form": "A", "Sn": {"height_A": 0.6, "neighbours_A": {"Mo": [2.81, 2.93, 2.95, 2.95, 3.02, 3.09, 3.12, 3.17, 3.2, 3.26, 3.27, 3.42, 3.43, 3.59, 3.65]}, "next_atom_beyond_those_A": 4.12, "Voronoi_volume_A3": 21.0, "from_the_nearest_Mo_site_A": 0.49, "Bader_charge_e": -0.16}, "emptiest_Mo_site_before_it_was_emptied": {"height_A": 0.54, "neighbours_A": {"Mo": [2.5, 2.57, 2.64, 2.73, 2.73, 2.73, 2.77, 2.94, 3.05, 3.05, 3.09, 3.14]}, "next_atom_beyond_those_A": 3.86, "Voronoi_volume_A3": 15.5}, "nearest_atom_to_that_site_now_A": 2.27, "Sn_to_that_A": 2.36, "over_the_lowest_form_eV": {"r²SCAN": 0.0}}, {"form": "B", "Sn": {"height_A": 1.12, "neighbours_A": {"Mo": [2.72, 2.75, 2.77, 2.86, 2.98, 3.13, 3.14, 3.16, 3.17, 3.18, 3.34]}, "next_atom_beyond_those_A": 3.45, "Voronoi_volume_A3": 20.3, "from_the_nearest_Mo_site_A": 0.72, "Bader_charge_e": -0.16}, "emptiest_Mo_site_before_it_was_emptied": {"height_A": 0.54, "neighbours_A": {"Mo": [2.5, 2.57, 2.64, 2.73, 2.73, 2.73, 2.77, 2.94, 3.05, 3.05, 3.09, 3.14]}, "next_atom_beyond_those_A": 3.86, "Voronoi_volume_A3": 15.5}, "nearest_atom_to_that_site_now_A": 1.84, "Sn_to_that_A": 1.84, "over_the_lowest_form_eV": {"r²SCAN": 0.21}}, {"form": "C", "Sn": {"height_A": 0.67, "neighbours_A": {"Mo": [2.75, 2.82, 2.86, 2.87, 2.9, 3.05, 3.13, 3.15, 3.18, 3.26, 3.3, 3.45]}, "next_atom_beyond_those_A": 3.53, "Voronoi_volume_A3": 19.7, "from_the_nearest_Mo_site_A": 0.28, "Bader_charge_e": -0.26}, "emptiest_Mo_site_before_it_was_emptied": {"height_A": 0.54, "neighbours_A": {"Mo": [2.5, 2.57, 2.64, 2.73, 2.73, 2.73, 2.77, 2.94, 3.05, 3.05, 3.09, 3.14]}, "next_atom_beyond_those_A": 3.86, "Voronoi_volume_A3": 15.5}, "nearest_atom_to_that_site_now_A": 2.27, "Sn_to_that_A": 3.02, "over_the_lowest_form_eV": {"r²SCAN": 0.35}}, {"form": "D", "Sn": {"height_A": 0.47, "neighbours_A": {"Mo": [2.6, 2.7, 2.73, 2.76, 2.79, 2.83, 2.88, 2.97, 3.05, 3.13, 3.17]}, "next_atom_beyond_those_A": 3.72, "Voronoi_volume_A3": 17.5, "from_the_nearest_Mo_site_A": 0.12, "Bader_charge_e": -0.39}, "emptiest_Mo_site_before_it_was_emptied": {"height_A": 1.78, "neighbours_A": {"Mo": [2.5, 2.59, 2.65, 2.7, 2.73, 2.73, 2.76, 2.94, 3.05, 3.05, 3.1, 3.24]}, "next_atom_beyond_those_A": 3.7, "Voronoi_volume_A3": 15.7}, "nearest_atom_to_that_site_now_A": 2.25, "Sn_to_that_A": 2.85, "over_the_lowest_form_eV": {"r²SCAN": 0.91}}, {"form": "E", "Sn": {"height_A": 0.79, "neighbours_A": {"Mo": [2.78, 2.89, 2.94, 3.02, 3.05, 3.05, 3.06, 3.14, 3.21, 3.25, 3.28]}, "next_atom_beyond_those_A": 3.6, "Voronoi_volume_A3": 22.3, "from_the_nearest_Mo_site_A": 0.37, "Bader_charge_e": -0.17}, "emptiest_Mo_site_before_it_was_emptied": {"height_A": 0.94, "neighbours_A": {"Mo": [2.72, 2.73, 2.73, 2.73, 2.79, 2.89, 2.92, 3.09, 3.18, 3.21, 3.25, 3.34]}, "next_atom_beyond_those_A": 3.42, "Voronoi_volume_A3": 18.0}, "nearest_atom_to_that_site_now_A": 2.4, "Sn_to_that_A": 2.4, "over_the_lowest_form_eV": {"r²SCAN": 1.08}}, {"form": "F", "Sn": {"height_A": 0.75, "neighbours_A": {"Mo": [2.8, 2.8, 2.82, 2.95, 3.01, 3.06, 3.14, 3.27, 3.29, 3.32, 3.38, 3.47, 3.57, 3.57]}, "next_atom_beyond_those_A": 3.96, "Voronoi_volume_A3": 22.0, "from_the_nearest_Mo_site_A": 0.24, "Bader_charge_e": -0.14}, "emptiest_Mo_site_before_it_was_emptied": {"height_A": 0.94, "neighbours_A": {"Mo": [2.72, 2.73, 2.73, 2.73, 2.79, 2.89, 2.92, 3.09, 3.18, 3.21, 3.25, 3.34]}, "next_atom_beyond_those_A": 3.42, "Voronoi_volume_A3": 18.0}, "nearest_atom_to_that_site_now_A": 2.62, "Sn_to_that_A": 2.62, "over_the_lowest_form_eV": {"r²SCAN": 1.22}}, {"form": "G", "Sn": {"height_A": 0.46, "neighbours_A": {"Mo": [2.63, 2.7, 2.72, 2.77, 2.8, 2.83, 2.93, 2.98, 3.06, 3.08, 3.2]}, "next_atom_beyond_those_A": 4.0, "Voronoi_volume_A3": 18.3, "from_the_nearest_Mo_site_A": 0.22, "Bader_charge_e": -0.34}, "emptiest_Mo_site_before_it_was_emptied": {"height_A": 0.75, "neighbours_A": {"Mo": [2.69, 2.73, 2.73, 2.76, 2.76, 2.77, 2.79, 2.81, 3.14, 3.14, 3.14, 3.21, 3.24]}, "next_atom_beyond_those_A": 3.9, "Voronoi_volume_A3": 16.4}, "nearest_atom_to_that_site_now_A": 2.56, "Sn_to_that_A": 2.56, "over_the_lowest_form_eV": {"r²SCAN": 1.28}}, {"form": "H", "Sn": {"height_A": 0.52, "neighbours_A": {"Mo": [2.64, 2.67, 2.77, 2.78, 2.79, 2.81, 2.85, 2.85, 3.01, 3.03, 3.03]}, "next_atom_beyond_those_A": 3.83, "Voronoi_volume_A3": 16.8, "from_the_nearest_Mo_site_A": 0.06, "Bader_charge_e": -0.41}, "emptiest_Mo_site_before_it_was_emptied": {"height_A": 0.75, "neighbours_A": {"Mo": [2.69, 2.73, 2.73, 2.76, 2.76, 2.77, 2.79, 2.81, 3.14, 3.14, 3.14, 3.21, 3.24]}, "next_atom_beyond_those_A": 3.9, "Voronoi_volume_A3": 16.4}, "nearest_atom_to_that_site_now_A": 2.58, "Sn_to_that_A": 3.19, "over_the_lowest_form_eV": {"r²SCAN": 1.53}}], "lowest_form_over_the_lowest_state_of_Sn_here_eV": {"r²SCAN": 1.26, "PBEsol": 1.27, "RPBE": 1.16}, "main_hops": [{"hop": 1, "between_forms": ["E", "F"], "atoms_that_move_A": [["Sn", 2.27]], "Sn_at_the_top": {"height_A": 0.72, "neighbours_A": {"Mo": [2.74, 2.76, 2.8, 2.96, 3.06, 3.18, 3.23, 3.34]}, "next_atom_beyond_those_A": 3.55, "Voronoi_volume_A3": 24.0, "Bader_charge_e": -0.03}, "top_over_its_two_ends_eV": {"r²SCAN": [0.54, 0.4]}, "top_over_the_lowest_form_eV": {"r²SCAN": 1.62}}, {"hop": 2, "between_forms": ["one that isn't listed", "one that isn't listed"], "atoms_that_move_A": [["Mo", 2.64]], "Mo_at_the_top": {"height_A": 1.78, "neighbours_A": {"Mo": [2.43, 2.5, 2.58, 2.68, 2.78, 2.94]}, "next_atom_beyond_those_A": 3.17, "Voronoi_volume_A3": 18.5, "Bader_charge_e": 0.01}, "top_over_the_lowest_form_eV": {"r²SCAN": 1.63}}, {"hop": 3, "between_forms": ["F", "C"], "atoms_that_move_A": [["Mo", 2.71]], "Mo_at_the_top": {"height_A": 0.51, "neighbours_A": {"Mo": [2.57, 2.61, 2.71, 2.84, 2.85, 3.07, 3.1], "Sn": [2.84]}, "next_atom_beyond_those_A": 3.32, "Voronoi_volume_A3": 20.4, "Bader_charge_e": 0.14}, "top_over_its_two_ends_eV": {"r²SCAN": [0.5, 1.38]}, "top_over_the_lowest_form_eV": {"r²SCAN": 1.73}}, {"hop": 4, "between_forms": ["B", "D"], "atoms_that_move_A": [["Mo", 2.91], ["Sn", 1.78]], "Sn_at_the_top": {"height_A": 0.55, "neighbours_A": {"Mo": [2.56, 2.64, 2.71, 2.73, 2.8, 2.83, 2.94, 2.99, 3.01, 3.01, 3.04]}, "next_atom_beyond_those_A": 3.99, "Voronoi_volume_A3": 16.7, "Bader_charge_e": -0.41}, "top_over_its_two_ends_eV": {"r²SCAN": [1.9, 1.19]}, "top_over_the_lowest_form_eV": {"r²SCAN": 2.1}}, {"hop": 5, "between_forms": ["H", "one that isn't listed"], "atoms_that_move_A": [["Mo", 2.71], ["Mo", 2.56]], "Mo_at_the_top": {"height_A": 0.04, "neighbours_A": {"Mo": [2.59, 2.63, 2.74, 2.78, 2.83, 2.9, 3.08, 3.18]}, "next_atom_beyond_those_A": 3.45, "Voronoi_volume_A3": 19.7, "Bader_charge_e": 0.06}, "top_over_the_lowest_form_eV": {"r²SCAN": 2.2}}, {"hop": 6, "between_forms": ["H", "G"], "atoms_that_move_A": [["Mo", 2.84]], "Mo_at_the_top": {"height_A": 0.63, "neighbours_A": {"Mo": [2.55, 2.58, 2.78, 2.93, 3.0, 3.03, 3.04], "Sn": [2.82]}, "next_atom_beyond_those_A": 3.32, "Voronoi_volume_A3": 19.8, "Bader_charge_e": 0.03}, "top_over_its_two_ends_eV": {"r²SCAN": [0.69, 0.94]}, "top_over_the_lowest_form_eV": {"r²SCAN": 2.22}}], "lowest_route_along_[-111]": {"hops_in_a_repeat": 7, "repeat_A": {"[-111]": 2.73, "[1-45]": 0.0}, "highest_hop": 3, "migration_barrier_eV": {"r²SCAN": 1.73, "PBEsol": 1.71, "RPBE": 1.59}}, "lowest_route_along_[1-45]": {"hops_in_a_repeat": 19, "repeat_A": {"[-111]": 0.91, "[1-45]": 6.81}, "highest_hop": 6, "migration_barrier_eV": {"r²SCAN": 2.22, "PBEsol": 2.26, "RPBE": 2.12}}}, {"defect": "Sn as an interstitial, or on a site beside an interstitial Mo atom", "searched": {"PET-MAD": {"starts": 221, "forms": 84, "paths": 905}, "r²SCAN": {"forms": 14, "paths": 7, "further_tops_looked_at": 3}}, "forms": [{"form": "A", "Sn": {"height_A": 0.72, "neighbours_A": {"Mo": [2.85, 2.86, 2.89, 2.89, 2.89, 2.9, 2.9, 2.95, 2.99, 3.14, 3.16, 3.21, 3.36, 3.39]}, "next_atom_beyond_those_A": 3.92, "Voronoi_volume_A3": 18.2, "from_the_nearest_Mo_site_A": 0.16, "Bader_charge_e": -0.19}, "Mo_atom_farthest_off_a_site": {"height_A": 0.62, "neighbours_A": {"Mo": [2.29, 2.43, 2.51, 2.67, 2.69, 2.74, 2.86]}, "next_atom_beyond_those_A": 2.98, "Voronoi_volume_A3": 15.0, "from_the_nearest_Mo_site_A": 1.64}, "Sn_to_that_A": 2.99, "host_atoms_well_off_their_sites": 1, "over_the_lowest_form_eV": {"r²SCAN": 0.0}}, {"form": "B", "Sn": {"height_A": 0.81, "neighbours_A": {"Mo": [2.79, 2.84, 2.85, 2.88, 2.96, 3.02, 3.06, 3.1, 3.12, 3.13, 3.26, 3.45, 3.47, 3.5]}, "next_atom_beyond_those_A": 3.68, "Voronoi_volume_A3": 19.5, "from_the_nearest_Mo_site_A": 0.16, "Bader_charge_e": -0.14}, "Mo_atom_farthest_off_a_site": {"height_A": 0.61, "neighbours_A": {"Mo": [2.3, 2.4, 2.52, 2.66, 2.68, 2.76]}, "next_atom_beyond_those_A": 2.94, "Voronoi_volume_A3": 14.9, "from_the_nearest_Mo_site_A": 1.63}, "Sn_to_that_A": 3.02, "host_atoms_well_off_their_sites": 1, "over_the_lowest_form_eV": {"r²SCAN": 0.07}}, {"form": "C", "Sn": {"height_A": 0.75, "neighbours_A": {"Mo": [2.78, 2.81, 2.84, 2.86, 2.93, 3.06, 3.13, 3.16, 3.19, 3.19, 3.28, 3.31, 3.43]}, "next_atom_beyond_those_A": 3.62, "Voronoi_volume_A3": 19.6, "from_the_nearest_Mo_site_A": 0.24, "Bader_charge_e": -0.16}, "Mo_atom_farthest_off_a_site": {"height_A": 0.62, "neighbours_A": {"Mo": [2.29, 2.42, 2.5, 2.66, 2.68, 2.7, 2.85]}, "next_atom_beyond_those_A": 2.98, "Voronoi_volume_A3": 14.8, "from_the_nearest_Mo_site_A": 1.65}, "Sn_to_that_A": 3.28, "host_atoms_well_off_their_sites": 1, "over_the_lowest_form_eV": {"r²SCAN": 0.11}}, {"form": "D", "Sn": {"height_A": 1.78, "neighbours_A": {"Mo": [2.68, 2.7, 2.76, 2.82, 2.84, 2.84, 2.87, 2.9, 2.92, 2.98, 3.07, 3.16, 3.36]}, "next_atom_beyond_those_A": 3.76, "Voronoi_volume_A3": 16.8, "from_the_nearest_Mo_site_A": 0.07, "Bader_charge_e": -0.22}, "Mo_atom_farthest_off_a_site": {"height_A": 0.63, "neighbours_A": {"Mo": [2.3, 2.42, 2.53, 2.67, 2.67, 2.74, 2.91], "Sn": [2.9]}, "next_atom_beyond_those_A": 3.08, "Voronoi_volume_A3": 15.0, "from_the_nearest_Mo_site_A": 1.66}, "Sn_to_that_A": 2.9, "host_atoms_well_off_their_sites": 1, "over_the_lowest_form_eV": {"r²SCAN": 0.64}}, {"form": "E", "Sn": {"height_A": 0.64, "neighbours_A": {"Mo": [2.44, 2.51, 2.64, 2.7, 2.73, 2.76, 2.93, 2.94, 3.01]}, "next_atom_beyond_those_A": 3.25, "Voronoi_volume_A3": 16.0, "from_the_nearest_Mo_site_A": 1.65, "Bader_charge_e": -0.38}, "over_the_lowest_form_eV": {"r²SCAN": 0.99}}], "lowest_form_over_the_lowest_state_of_Sn_here_eV": {"r²SCAN": 1.64, "PBEsol": 1.69, "RPBE": 1.59}, "main_hops": [{"hop": 1, "between_forms": ["E", "E"], "atoms_that_move_A": [["Sn", 2.73]], "Sn_at_the_top": {"height_A": 0.59, "neighbours_A": {"Mo": [2.48, 2.56, 2.61, 2.61, 2.62, 2.66, 2.91]}, "next_atom_beyond_those_A": 3.21, "Voronoi_volume_A3": 16.3, "Bader_charge_e": -0.39}, "top_over_its_two_ends_eV": {"r²SCAN": [0.27, 0.27]}, "top_over_the_lowest_form_eV": {"r²SCAN": 1.25}}, {"hop": 2, "between_forms": ["E", "D"], "atoms_that_move_A": [["Mo", 2.75], ["Mo", 2.41], ["Sn", 2.34]], "Sn_at_the_top": {"height_A": 0.85, "neighbours_A": {"Mo": [2.57, 2.58, 2.69, 2.7, 2.74, 2.77, 2.82, 2.83, 2.94, 3.07, 3.13]}, "next_atom_beyond_those_A": 3.53, "Voronoi_volume_A3": 16.1, "Bader_charge_e": -0.28}, "top_over_its_two_ends_eV": {"r²SCAN": [2.31, 2.66]}, "top_over_the_lowest_form_eV": {"r²SCAN": 3.29}}], "lowest_route_along_[-111]": {"hops_in_a_repeat": 1, "repeat_A": {"[-111]": 2.73, "[1-45]": 0.0}, "highest_hop": 1, "migration_barrier_eV": {"r²SCAN": 1.25, "PBEsol": 1.23, "RPBE": 1.17}}, "lowest_route_along_[1-45]": {"hops_in_a_repeat": 14, "repeat_A": {"[-111]": 0.91, "[1-45]": 6.81}, "highest_hop": 2, "migration_barrier_eV": {"r²SCAN": 3.29, "PBEsol": 3.19, "RPBE": 3.07}}}], "result": {"in the perfect crystal": {"carried_in_r²SCAN_by": "Sn in place of Mo, with one Mo vacancy", "activation_energy_eV": {"r²SCAN": 4.16, "PBEsol": 3.99, "RPBE": 3.71}}, "along [-111]": {"carried_in_r²SCAN_by": "Sn as an interstitial, or on a site beside an interstitial Mo atom", "activation_energy_eV": {"r²SCAN": 2.89, "PBEsol": 2.92, "RPBE": 2.75}}, "along [1-45]": {"carried_in_r²SCAN_by": "Sn in place of Mo, with one Mo vacancy", "activation_energy_eV": {"r²SCAN": 3.48, "PBEsol": 3.53, "RPBE": 3.28}}, "segregation_energy_eV_negative_if_bound": {"r²SCAN": -0.88, "PBEsol": -0.91, "RPBE": -0.91}, "easiest_top_over_the_lowest_state_in_the_perfect_crystal_eV": {"r²SCAN": 2.02, "PBEsol": 2.02, "RPBE": 1.84}, "easiest_direction_less_the_perfect_crystal_eV": {"r²SCAN": -1.26, "PBEsol": -1.07, "RPBE": -0.96}, "agreement": "The methods agree on the sign. In r²SCAN, PBEsol and RPBE the activation energy is lower along the boundary. They span 0.30 eV, or 24% of the largest.", "with_the_segregation_energy_counted": {"about": "That difference plus the segregation energy is the change in the activation energy of the flux of Sn, while it's dilute and in equilibrium with the perfect crystal. A strongly bound one soon fills its sites, and then gains less.", "easiest_direction_less_the_perfect_crystal_eV": {"r²SCAN": -2.14, "PBEsol": -1.97, "RPBE": -1.87}, "agreement": "The methods agree on the sign. In r²SCAN, PBEsol and RPBE that flux has a lower activation energy along the boundary. They span 0.27 eV, or 13% of the largest."}, "second_code": "On the same structures and the relaxations' k-points, r²SCAN gives the easiest route a migration barrier of 1.25 eV in our DFT code and 1.26 eV in VASP, 0% apart.", "log10_rates": {"about": "The common logarithm of (kT/h) exp(−E/kT), per second, with that activation energy as E. The prefactor is assumed, and entropies and correlation are left out, so it may be off by a few powers of ten.", "at_100_C": {"easiest direction": {"r²SCAN": -26.1, "PBEsol": -26.5, "RPBE": -24.3, "spread": 2.2}, "perfect crystal": {"r²SCAN": -43.3, "PBEsol": -41.0, "RPBE": -37.2, "spread": 6.1}}, "at_400_C": {"easiest direction": {"r²SCAN": -8.5, "PBEsol": -8.7, "RPBE": -7.4, "spread": 1.3}, "perfect crystal": {"r²SCAN": -18.0, "PBEsol": -16.7, "RPBE": -14.6, "spread": 3.4}}}}, "structures": {"of": "Sn as an interstitial, or on a site beside an interstitial Mo atom, at the boundary, relaxed in r²SCAN", "cell_A": [[7.2764, 6.8065, 0.0], [-6.3669, 6.8065, 0.0], [0.0, 0.0, 25.7458]], "boundary_at_z_A": 12.87, "symbols": "Mo Mo Mo Mo Mo Mo Mo Mo Mo Mo Mo Mo Mo Mo Mo Mo Mo Mo Mo Mo Mo Mo Mo Mo Mo Mo Mo Mo Mo Mo Mo Mo Mo Mo Mo Mo Mo Mo Mo Mo Mo Mo Mo Mo Mo Mo Mo Mo Mo Mo Mo Mo Mo Mo Mo Mo Mo Mo Mo Mo Mo Mo Mo Mo Mo Mo Mo Mo Mo Mo Mo Mo Mo Mo Mo Mo Mo Mo Mo Mo Mo Mo Mo Mo Mo Mo Mo Mo Mo Mo Mo Mo Mo Mo Mo Mo Mo Mo Mo Mo Mo Mo Mo Mo Mo Mo Mo Mo Mo Mo Mo Mo Mo Mo Mo Mo Mo Mo Mo Mo Mo Mo Mo Mo Mo Mo Mo Mo Mo Mo Mo Mo Mo Mo Mo Mo Mo Mo Mo Mo Mo Mo Mo Mo Mo Mo Mo Mo Mo Mo Sn", "lowest_form_A": [[-1.8, 7.96, 0.54], [-2.78, 10.48, 0.94], [-3.6, 8.12, 23.96], [-3.68, 12.5, 25.0], [1.83, 1.16, 0.54], [0.86, 3.67, 0.94], [0.04, 1.31, 23.96], [-0.04, 5.7, 25.0], [0.92, 7.96, 0.54], [-0.05, 10.48, 0.94], [-0.87, 8.12, 23.96], [-0.95, 12.5, 25.0], [3.65, 7.96, 0.54], [2.68, 10.48, 0.94], [1.86, 8.12, 23.96], [1.78, 12.5, 25.0], [6.38, 7.96, 0.54], [5.41, 10.48, 0.94], [4.58, 8.12, 23.96], [4.51, 12.5, 25.0], [-3.64, 12.81, 2.02], [-3.65, 8.5, 2.87], [-1.82, 10.89, 3.6], [-2.74, 13.33, 4.5], [-2.74, 8.96, 5.33], [-3.64, 11.39, 6.14], [-3.63, 7.02, 7.0], [-1.84, 9.44, 7.79], [-2.73, 11.88, 8.63], [-2.73, 7.51, 9.49], [-3.65, 9.9, 10.49], [-1.83, 12.34, 11.06], [-3.66, 12.47, 13.44], [-2.8, 10.02, 13.99], [-1.88, 7.58, 15.0], [-1.86, 11.96, 15.87], [-3.7, 9.54, 16.56], [-2.76, 7.08, 17.45], [-2.76, 11.46, 18.32], [-1.85, 9.03, 19.14], [-1.83, 13.41, 19.97], [-3.65, 10.98, 20.84], [-2.74, 8.56, 21.6], [-2.74, 12.9, 22.46], [-1.83, 10.53, 23.44], [-0.0, 6.0, 2.02], [-0.01, 1.7, 2.87], [1.82, 4.08, 3.61], [0.9, 6.52, 4.5], [0.9, 2.16, 5.34], [0.01, 4.58, 6.16], [0.01, 0.23, 6.99], [1.81, 2.65, 7.88], [0.94, 5.05, 8.68], [0.92, 0.74, 9.51], [0.02, 3.11, 10.49], [1.82, 5.51, 11.09], [1.8, 1.12, 12.12], [-0.04, 5.7, 13.42], [0.9, 3.18, 13.85], [1.77, 0.8, 14.94], [1.79, 5.12, 15.81], [-0.04, 2.74, 16.54], [0.9, 0.3, 17.45], [0.9, 4.65, 18.29], [1.79, 2.23, 19.1], [1.81, 6.6, 19.97], [-0.01, 4.17, 20.83], [0.9, 1.76, 21.59], [0.9, 6.1, 22.46], [1.81, 3.72, 23.43], [-0.92, 12.81, 2.02], [-0.92, 8.5, 2.87], [0.91, 10.89, 3.6], [-0.01, 13.33, 4.5], [-0.0, 8.96, 5.32], [-0.91, 11.39, 6.12], [-0.9, 7.01, 7.0], [0.95, 9.44, 7.81], [0.02, 11.89, 8.58], [0.02, 7.49, 9.5], [-0.92, 9.93, 10.1], [0.92, 12.42, 10.97], [1.14, 7.94, 12.1], [-0.95, 12.55, 13.46], [-0.1, 9.91, 14.48], [0.9, 7.54, 15.03], [0.9, 11.96, 15.86], [-0.97, 9.51, 16.73], [-0.02, 7.08, 17.48], [-0.01, 11.47, 18.33], [0.9, 9.04, 19.14], [0.9, 13.41, 19.97], [-0.92, 10.98, 20.84], [-0.01, 8.57, 21.61], [-0.01, 12.9, 22.46], [0.9, 10.53, 23.44], [1.82, 12.81, 2.02], [1.81, 8.5, 2.87], [3.64, 10.89, 3.6], [2.72, 13.32, 4.49], [2.73, 8.96, 5.32], [1.83, 11.39, 6.14], [1.82, 7.02, 7.0], [3.66, 9.45, 7.83], [2.76, 11.87, 8.63], [2.76, 7.51, 9.51], [1.98, 9.91, 10.32], [3.62, 12.35, 11.05], [3.71, 7.94, 12.11], [1.77, 12.42, 13.43], [2.73, 9.93, 13.92], [3.61, 7.62, 14.96], [3.62, 11.91, 15.8], [1.84, 9.52, 16.65], [2.72, 7.09, 17.48], [2.72, 11.46, 18.3], [3.63, 9.04, 19.13], [3.62, 13.4, 19.97], [1.82, 10.97, 20.84], [2.72, 8.57, 21.6], [2.72, 12.9, 22.46], [3.63, 10.53, 23.43], [4.55, 12.81, 2.02], [4.54, 8.5, 2.87], [6.37, 10.89, 3.61], [5.45, 13.32, 4.5], [5.45, 8.97, 5.33], [4.56, 11.39, 6.15], [4.55, 7.03, 6.99], [6.37, 9.46, 7.88], [5.48, 11.86, 8.66], [5.46, 7.54, 9.52], [4.6, 9.9, 10.48], [6.36, 12.31, 11.06], [6.45, 7.94, 12.12], [4.48, 12.43, 13.42], [5.44, 9.96, 13.84], [6.34, 7.64, 14.95], [6.35, 11.91, 15.8], [4.52, 9.53, 16.56], [5.44, 7.11, 17.46], [5.44, 11.46, 18.29], [6.35, 9.04, 19.1], [6.35, 13.4, 19.96], [4.54, 10.98, 20.83], [5.45, 8.57, 21.6], [5.45, 12.9, 22.46], [6.35, 10.53, 23.43], [0.11, 10.42, 12.25], [-1.72, 8.06, 12.15]], "top_of_the_easiest_route_A": [[-1.8, 7.96, 0.54], [-2.78, 10.48, 0.94], [-3.6, 8.12, 23.96], [-3.68, 12.5, 25.0], [1.83, 1.16, 0.54], [0.86, 3.67, 0.94], [0.04, 1.31, 23.96], [-0.04, 5.7, 25.0], [0.92, 7.96, 0.54], [-0.05, 10.48, 0.94], [-0.87, 8.12, 23.96], [-0.95, 12.5, 25.0], [3.65, 7.96, 0.54], [2.68, 10.48, 0.94], [1.86, 8.12, 23.96], [1.78, 12.5, 25.0], [6.38, 7.96, 0.54], [5.41, 10.48, 0.94], [4.58, 8.12, 23.96], [4.51, 12.5, 25.0], [-3.65, 12.82, 2.02], [-3.66, 8.51, 2.86], [-1.83, 10.9, 3.6], [-2.76, 13.34, 4.5], [-2.76, 8.97, 5.3], [-3.66, 11.4, 6.11], [-3.66, 7.01, 6.99], [-1.79, 9.45, 7.75], [-2.73, 11.92, 8.58], [-2.74, 7.48, 9.48], [-3.57, 9.87, 9.93], [-1.9, 12.32, 11.04], [-1.86, 7.98, 12.1], [-3.63, 12.64, 13.52], [-2.54, 9.92, 14.28], [-1.78, 7.55, 14.98], [-1.8, 11.92, 15.85], [-3.62, 9.5, 16.64], [-2.72, 7.08, 17.48], [-2.72, 11.45, 18.32], [-1.81, 9.03, 19.14], [-1.82, 13.4, 19.97], [-3.63, 10.97, 20.84], [-2.72, 8.56, 21.61], [-2.73, 12.9, 22.46], [-1.82, 10.53, 23.44], [-0.02, 6.01, 2.02], [-0.02, 1.7, 2.88], [1.8, 4.09, 3.59], [0.88, 6.53, 4.49], [0.86, 2.16, 5.31], [-0.03, 4.59, 6.13], [-0.04, 0.22, 7.01], [1.77, 2.64, 7.74], [0.87, 5.09, 8.59], [0.88, 0.72, 9.53], [0.0, 3.12, 10.45], [1.74, 5.77, 10.94], [1.77, 0.96, 12.12], [-0.0, 5.63, 13.39], [0.74, 3.08, 14.31], [1.81, 0.75, 14.98], [1.82, 5.13, 15.87], [-0.04, 2.7, 16.66], [0.92, 0.26, 17.46], [0.91, 4.64, 18.32], [1.82, 2.22, 19.13], [1.82, 6.59, 19.97], [0.0, 4.17, 20.84], [0.91, 1.75, 21.6], [0.9, 6.09, 22.46], [1.81, 3.72, 23.43], [-0.92, 12.82, 2.02], [-0.93, 8.51, 2.87], [0.9, 10.9, 3.6], [-0.03, 13.34, 4.5], [-0.02, 8.98, 5.3], [-0.92, 11.4, 6.13], [-0.94, 7.03, 6.98], [0.88, 9.47, 7.86], [-0.02, 11.88, 8.65], [-0.05, 7.58, 9.49], [-0.91, 9.91, 10.43], [0.83, 12.32, 11.07], [0.89, 7.97, 12.14], [-0.96, 12.46, 13.41], [0.04, 9.93, 13.9], [0.9, 7.6, 14.97], [0.91, 11.9, 15.81], [-0.87, 9.51, 16.65], [0.01, 7.08, 17.48], [0.02, 11.45, 18.31], [0.92, 9.03, 19.13], [0.92, 13.39, 19.97], [-0.9, 10.97, 20.84], [0.0, 8.56, 21.6], [-0.0, 12.9, 22.46], [0.9, 10.53, 23.44], [1.81, 12.81, 2.02], [1.8, 8.51, 2.87], [3.62, 10.9, 3.61], [2.7, 13.33, 4.5], [2.7, 8.98, 5.33], [1.8, 11.39, 6.15], [1.79, 7.05, 6.98], [3.62, 9.47, 7.88], [2.7, 11.87, 8.67], [2.71, 7.59, 9.5], [1.8, 9.92, 10.51], [3.59, 12.3, 11.07], [3.67, 7.96, 12.13], [1.78, 12.42, 13.41], [2.74, 9.93, 13.87], [3.66, 7.64, 14.99], [3.64, 11.92, 15.79], [1.81, 9.53, 16.57], [2.73, 7.09, 17.48], [2.74, 11.45, 18.29], [3.63, 9.03, 19.11], [3.64, 13.39, 19.97], [1.83, 10.97, 20.83], [2.73, 8.56, 21.6], [2.73, 12.9, 22.46], [3.63, 10.53, 23.43], [4.53, 12.81, 2.02], [4.53, 8.51, 2.88], [6.35, 10.9, 3.6], [5.42, 13.33, 4.49], [5.42, 8.97, 5.34], [4.52, 11.39, 6.16], [4.53, 7.05, 7.0], [6.33, 9.47, 7.88], [5.44, 11.86, 8.66], [5.44, 7.53, 9.55], [4.55, 9.92, 10.52], [6.32, 12.38, 11.05], [6.36, 7.92, 12.14], [4.56, 12.45, 13.4], [5.42, 9.94, 13.89], [6.35, 7.55, 14.97], [6.35, 11.94, 15.84], [4.53, 9.53, 16.58], [5.46, 7.08, 17.47], [5.46, 11.45, 18.3], [6.36, 9.03, 19.13], [6.37, 13.4, 19.97], [4.55, 10.97, 20.84], [5.46, 8.56, 21.6], [5.45, 12.9, 22.46], [6.36, 10.53, 23.44], [2.21, 3.58, 12.28]]}, "notes_on_the_results": {"doubts": ["For Sn as an interstitial, or on a site beside an interstitial Mo atom, at the boundary: its highest hop along [1-45] moves 3 atoms at once, by 7.5 Å in all, in a cell only 9.3 Å wide, so its barrier may depend on that width."]}, "run_times": ["search for forms and paths on the learned potential PET-MAD, 26 runs (127 to 151 atoms): 1 to 3,852 s each on 8 vCPUs (AMD EPYC, AMD EPYC 9755).", "search for forms and paths on the learned potential PET-MAD, 2 runs (149 to 151 atoms): 5,706 to 7,009 s each on 16 vCPUs (AMD EPYC 9755).", "force constants on the learned potential PET-MAD, from which DFT's optimiser starts, 21 runs (149 to 151 atoms): 49 to 362 s each on 8 vCPUs (AMD EPYC 9755).", "r²SCAN relaxations of forms, paths and saddles in our DFT code, 28 runs (149 to 151 atoms): 12 to 218 s each on one H100.", "r²SCAN single point, with a search for lower electronic states, in our DFT code, 27 runs (127 to 151 atoms): 33 to 64 s each on one H100.", "PBEsol stresses of the perfect crystal, for its lattice, in our DFT code (1 atoms): 5 s on 16 vCPUs (AMD EPYC).", "PBEsol single point, with a search for lower electronic states, in our DFT code, 11 runs (127 to 151 atoms): 20 to 24 s each on one H100.", "RPBE stresses of the perfect crystal, for its lattice, in our DFT code (1 atoms): 4 s on 16 vCPUs (AMD EPYC).", "RPBE single point, with a search for lower electronic states, in our DFT code, 11 runs (127 to 151 atoms): 15 to 28 s each on one H100.", "r²SCAN single point, with a search for lower electronic states, in our DFT code, 2 runs (128 to 150 atoms): 265 to 811 s each on 16 vCPUs (AMD EPYC).", "PBEsol single point, with a search for lower electronic states, in our DFT code, 2 runs (128 to 150 atoms): 143 to 310 s each on 16 vCPUs (AMD EPYC).", "RPBE single point, with a search for lower electronic states, in our DFT code, 2 runs (128 to 150 atoms): 108 to 314 s each on 16 vCPUs (AMD EPYC).", "r²SCAN relaxations of forms, paths and saddles in our DFT code, 5 runs (127 to 128 atoms): 363 to 1,243 s each on 8 vCPUs (AMD EPYC 9755)."]}